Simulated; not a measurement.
{"formula": "CaFeSiO5", "space_group": "C2/c", "property": "electric field gradients and quadrupole couplings", "method": {"name": "r²SCAN+U (U = 2.5 eV on Fe)", "program": "dft", "known_error": "In our tests on 74 crystals, none a known magnet or with a U, 83 quadrupole couplings lay typically 10% from the measured ones, but small ones can be far off, and in four salts with nearly degenerate d orbitals Fe's Mössbauer splittings were mostly 1.6 to 3 times too large."}, "notes": ["The gradients are for atoms at rest. Vzz is the tensor's principal value of largest size. A coupling is the size of eQVzz/h, for the isotope's tabulated quadrupole moment Q (Stone, IAEA, INDC(NDS)-0833, 2021). A site's number counts its element's sites in the structure's order.", "The gradients are those of the magnetic state, whose order, uneven filling of the orbitals or slight distortion can give a site a gradient or an asymmetry that the structure's symmetry forbids. Where it makes a site's atoms differ, the largest is given. An NQR line leaves out the hyperfine field of that order, which would split it.", "The remaining notes are on the crystal's structure and ground state.", "In our tests on oxides, the gap in r²SCAN with a U missed measured ones by 0.5 eV on average, and was about as often too wide as too narrow.", "r²SCAN+U can choose the wrong magnetic order, or give one to a crystal that really has none."], "caution": "Some of these results are doubtful; see the notes after them.", "values": {"sites": {"Ca": {"Vzz_1e21_V_per_m2": 4.52, "asymmetry": 0.04, "isotope": "43Ca", "quadrupole_coupling_size_MHz": 4.46, "highest_NQR_line_MHz": 0.956}, "Fe": {"Vzz_1e21_V_per_m2": -2.02, "asymmetry": 1.0}, "Si": {"Vzz_1e21_V_per_m2": 1.68, "asymmetry": 0.11}, "O1": {"Vzz_1e21_V_per_m2": 11.6, "asymmetry": 0.74, "Vzz_axis": "along c", "isotope": "17O", "quadrupole_coupling_size_MHz": 7.21, "highest_NQR_line_MHz": 1.99}, "O2": {"Vzz_1e21_V_per_m2": 5.44, "asymmetry": 0.19, "Vzz_axis": "at 24° to its shortest bond (to Si)", "isotope": "17O", "quadrupole_coupling_size_MHz": 3.37, "highest_NQR_line_MHz": 1.0}, "O3": {"Vzz_1e21_V_per_m2": 7.94, "asymmetry": 0.31, "Vzz_axis": "at 28° to its shortest bond (to Si)", "isotope": "17O", "quadrupole_coupling_size_MHz": 4.92, "highest_NQR_line_MHz": 1.45}}}, "structure": {"cell": {"a": 6.459, "b": 8.826, "c": 6.814, "beta": 113.87}, "sites": [["Ca", "4e", 0, 0.3295, 0.25], ["Fe", "4a", 0, 0, 0], ["Si", "4e", 0, 0.6791, 0.25], ["O", "4e", 0, 0.0684, 0.25], ["O", "8f", 0.1029, 0.2177, 0.6134], ["O", "8f", 0.1872, 0.4392, 0.9142]], "relaxed_in": "r²SCAN+U (U = 2.5 eV on Fe)", "starting_structure": "a calculated one from the Alexandria database"}, "ground_state": {"method": "r²SCAN+U", "program": "dft", "energy_above_hull_meV_per_atom": 82, "magnetic_order": "antiferromagnetic"}, "notes_on_the_results": {"notes": ["By Löwdin's projections, O1's p orbital along the axis of Vzz holds 1.47 electrons, and the two across it 1.73 each on average; O2's p orbital along the axis of Vzz holds 1.64 electrons, and the two across it 1.76 each on average; O3's p orbital along the axis of Vzz holds 1.59 electrons, and the two across it 1.77 each on average. These counts move charge from anions to cations, so they compare only between sites with like neighbours, and to about 0.03 electron. In our tests such counts followed large changes of a gradient, but not always those of about 10%.", "Where the asymmetry is near 1, Vzz's sign and axis say little.", "The remaining notes are on the crystal's structure and ground state.", "The electrons with a U may settle in several states, and this is the lowest that a search found in this cell."]}, "run_times": {"this_property": ["r²SCAN+U single point with electric field gradients (32 atoms, 288 k-points, spin-polarised): 63 s on 16 vCPUs (AMD EPYC).", "r²SCAN+U single point (32 atoms, 288 k-points, spin-polarised): 88 s on 16 vCPUs (AMD EPYC).", "Together these used 40 vCPU-minutes."]}}